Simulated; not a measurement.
{"molecule": "NbFCl", "what": "The cross section and rate for the ionisation of chlorofluoroniobium by electrons, with its polarisability, in the gas", "formula": "ClFNb", "about": "Each species is calculated as one molecule in vacuum, in its lowest form found. Molecules are chosen to fill series, and some have never been made.", "series": ["The ions of MFCl, in the gas", "The ions of NbFₙCl, in the gas", "The ions of NbF₂₋ₙClₙ, in the gas", "The ions of NbFClₙ, in the gas"], "method": {"structure": "The lowest form found of the neutral, a quartet, from starts that the learned potential OrbMol-v2 proposed. It was relaxed in ωB97X-D3(BJ), in PySCF.", "cross_section": "The binary-encounter-Bethe (BEB) model of Kim and Rudd (Phys. Rev. A 50, 3954), a formula with no fitted constant, on the binding and kinetic energies of Hartree–Fock orbitals from PySCF 2.15.1. Those are in def2-TZVP. The level with the largest share (100%) of the orbital that ωB97X-D3(BJ)'s ion lacks is moved to ωB97M-V's vertical ionisation energy, as is any that lies above that, and the others keep Hartree–Fock's energies, which are often too deep. The rates depend strongly on those levels, so they're rougher than the peak. It's the total over all the ions that a collision gives, but leaves out excitation followed by autoionisation. Orbitals of like energies are listed together. Atoms beyond Ne have that basis uncontracted, and SBKJC core potentials, after Huo and Kim (Chem. Phys. Lett. 319, 576). Ionisation from those cores is left out.", "on_G₀W₀'s_levels": "The same sum, on ωB97X-D3(BJ)'s orbitals in that basis, with their binding energies from PySCF's G₀W₀ (density-fitted, by analytic continuation), and with no level moved. Each estimates a band of the photoelectron spectrum, without spin–orbit coupling, though beyond about 20 eV a real band often breaks up into satellites. Levels that DFT puts deeper than 40 eV only keep DFT's energies, and are marked so. A level's make-up is Löwdin's, in the free atoms' orbitals. Each spin has levels of its own, which only roughly stand for the ion's multiplets.", "dipole_and_polarisability": "ωB97M-V without its VV10 term, in PySCF, with all electrons in x2c-TZVPPall and diffuse functions. The polarisability is the electronic part alone, from the dipole in small static fields."}, "checks_against_measurements": ["On 1 measured peak cross section of a transition metal's compound, BEB on Hartree–Fock's levels is off by 0.30 Å² (2.0%), but that is too few to judge. BEB on G₀W₀'s levels is off by 9.7%.", "The rates, and the cross sections away from the peak, aren't checked.", "On 23 measured first photoelectron bands of transition metals' compounds (mostly closed shells), G₀W₀ is off by a mean of 0.25 eV (2.6%) and at most 0.7 eV, which passes the limit of 5% that was set beforehand. Their deeper levels aren't checked.", "On 16 measured polarisabilities (of hydrides, halides, three metallocenes and OsO4), ωB97M-V is off by a mean of 0.31 Å³ (3.6%), which passes the limit of 6% that was set beforehand, as do its trends. It had no case like this one, so this counts as unchecked."], "vertical_ionisation_energy_eV": {"ωB97M-V": 8.11, "PBE0-D3(BJ)": 8.28, "r²SCAN-D4": 8.43, "B2GP-PLYP-D3(BJ)": 8.22, "CCSD(T)": 8.32}, "Hartree–Fock_orbitals_[binding_eV,kinetic_eV,electrons]": [[8.9, 27.7, 1, "moved to the ionisation energy"], [10.6, 46.0, 2], [12.7, 22.8, 4], [13.6, 30.7, 2], [17.0, 79.0, 4], [18.0, 79.6, 2], [28.9, 16.1, 2], [40.9, 102.0, 2], [43.9, 46.7, 2], [46.9, 51.4, 1], [48.9, 45.9, 3], [74.5, 31.1, 1], [77.6, 30.6, 1], [714.6, 1013.4, 2]], "BEB_cross_section_Å²": {"10 eV": 0.229, "12 eV": 0.58, "15 eV": 1.62, "20 eV": 3.53, "30 eV": 6.08, "50 eV": 8.07, "70 eV": 8.57, "100 eV": 8.42, "200 eV": 6.84, "500 eV": 4.12, "1000 eV": 2.53}, "its_peak": {"eV": 76, "Å²": 8.59}, "BEB_rate_coefficient_for_Maxwellian_electrons_m³_per_s": {"kT = 2 eV": {"value": 3.4e-16, "with_the_methods'_highest_and_lowest_ionisation_energies": [3e-16, 3.4e-16]}, "kT = 3 eV": {"value": 2.3e-15, "with_the_methods'_highest_and_lowest_ionisation_energies": [2.1e-15, 2.3e-15]}, "kT = 5 eV": {"value": 1.3e-14, "with_the_methods'_highest_and_lowest_ionisation_energies": [1.3e-14, 1.3e-14]}, "kT = 10 eV": {"value": 6.3e-14, "with_the_methods'_highest_and_lowest_ionisation_energies": [6.2e-14, 6.3e-14]}}, "on_G₀W₀'s_levels": {"G₀W₀_levels_[binding_eV,kinetic_eV,electrons,make-up]": [[8.4, 27.5, 1, "47% Nb 5s, 42% Nb 4d"], [8.9, 45.6, 2, "96% Nb 4d"], [12.2, 23.8, 4, "91% Cl 3p"], [12.8, 34.6, 2, "80% Cl 3p"], [15.1, 78.9, 4, "90% F 2p"], [15.9, 77.1, 2, "78% F 2p"], [24.5, 16.2, 2, "91% Cl 3s"], [35.4, 107.0, 2, "87% F 2s"], [40.6, 46.2, 2, "100% Nb 4p", "DFT's"], [42.8, 45.6, 3, "97% Nb 4p", "DFT's"], [43.5, 46.1, 1, "93% Nb 4p", "DFT's"], [66.6, 31.2, 1, "99% Nb 4s", "DFT's"], [68.1, 31.0, 1, "99% Nb 4s", "DFT's"], [673.5, 1012.9, 2, "100% F 1s", "DFT's"]], "BEB_cross_section_Å²": {"10 eV": 0.346, "12 eV": 0.85, "15 eV": 2.18, "20 eV": 4.44, "30 eV": 7.25, "50 eV": 9.39, "70 eV": 9.88, "100 eV": 9.64, "200 eV": 7.75, "500 eV": 4.63, "1000 eV": 2.83}, "its_peak": {"eV": 74, "Å²": 9.89}, "BEB_rate_coefficient_for_Maxwellian_electrons_m³_per_s": {"kT = 2 eV": 4.7e-16, "kT = 3 eV": 3.1e-15, "kT = 5 eV": 1.7e-14, "kT = 10 eV": 7.7e-14}, "agreement": "Its first level, at 8.36 eV, is 3% above ωB97M-V's vertical ionisation energy. Its peak is 15% above that on Hartree–Fock's levels, and its rate at kT = 3 eV is 34% above theirs."}, "in_ωB97M-V": {"dipole_moment_D": 0.88, "mean_polarisability_Å³": 9.34}, "atoms_in_ωB97X-D3(BJ)_Å": "Nb 0.000 0.000 0.000; F -0.879 -1.643 -0.258; Cl 1.601 1.460 0.779", "run_times": ["ωB97X-D3(BJ) relaxations of a neutral species, with its vibrations, and its single points in four functionals and with spin–orbit coupling, and its ions at that structure, its Hartree–Fock orbitals and its dipole in small fields, in PySCF (3 atoms): 570 s on 4 vCPUs (AMD EPYC).", "ωB97X-D3(BJ) single points of a neutral and its cation, with the neutral's Hartree–Fock orbitals and G0W0 levels, in PySCF (3 atoms): 36 s on 4 vCPUs (AMD EPYC)."]}